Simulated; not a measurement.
{"case": "Al in place of Si at the interface of IrSi(001) on Si(111)", "method": "The results below are calculated by density functional theory, and not measured. Each follows the name of its functional. The learned potential PET-MAD relaxed 296 starting structures. From its lowest and displacements of the best, r²SCAN in our DFT code (PAW, 500 eV, Gaussian smearing of 0.1 eV) relaxed 31 to 0.02 eV/Å on a shifted 3×2 k-mesh, and gave the listed sites' values on 6×4. The slab has a dipole correction. Its two ends are held, at the distance that PET-MAD's relaxation or else the clean cell gave, unless r²SCAN's stress across it was over 0.3 GPa and so reset that. HSE06, also in our DFT code, ran on the whole cell at r²SCAN's structures. Its value is its difference from r²SCAN on 3×2, added to r²SCAN's. Taking that on 2×1 instead moves the energies and shifts that are given by up to 0.05 eV. For 3 of HSE06's sites our DFT code warned that a state with a gap or unpaired electrons might lie lower, which wasn't pursued. Band edges are the bulk crystal's in the same functional, placed in the cell by the potential at its atoms. For the lower density, only each region's lowest site, and any undistorted rival of a distorted one, were relaxed again by r²SCAN in a wider cell, with spin where they had it and values on 3×3. The meshes leave a change of under about 0.03 eV between the densities unresolved. A site has spin only where a moment is given. Nothing has spin–orbit coupling.", "check_against_measurements": "This method failed its check against measurements: r²SCAN missed 14 segregation and partition energies at silicides and germanides by 0.46 eV (root mean square), against 0.28 eV for guessing zero, though nearly all of those rest on one study each and about half weren't at equilibrium. Its shifts at the lowest site missed 22 measured changes in the effective barrier, mostly at unknown densities of dopant, by 0.26 eV, against 0.29 eV for guessing no change, and had the right sign for only 11 of the 15 that were 0.1 eV or more. No measurement tested the segregation energy from the semiconductor's interior, which site is lowest, the barriers themselves, or any value in HSE06 or at the lower density.", "numerical_checks": "In 24 cases at contacts, r²SCAN single points in VASP came within 0.08 eV of our DFT code's for one segregation energy each and any shift, and a finer k-mesh moved those by up to 0.04 eV. A longer search found no lower site for that energy but for a form of Se in Si that only a dense sheet can take. A slab thinner by a fifth moved four dopants' energies at one contact by up to 0.07 eV from the semiconductor's interior and 0.13 eV from the metal's.", "limits": "This is one ordered interface at 0 K, with one dopant atom in each cell. It has no steps, dislocations, vacancies, clusters or second phases, which can dominate a real sample, and nothing tests whether so much of the dopant would dissolve.", "interface": "Calculated figures here are r²SCAN's, unless another method is named. IrSi (MnP type, space group Pnma, with a = 5.54, b = 3.25 and c = 6.27 Å before straining) is laid with its (001) face on Si(111), and its [1 0 0] direction along the semiconductor's [1 −1 0]. The semiconductor has r²SCAN's own lattice, and the contact is strained to fit it, by +4.2% along that direction and +2.5% across it. That leaves it under a mean tension of 7.5 GPa, which a relaxed film lacks. That stress lowers a dopant's energy inside the contact by about 0.24 eV for each 5 Å³ that it adds, and does the opposite for one that shrinks the crystal. This orientation was picked because it fits a small cell, and needn't be the one in which a real film grows. Inside the contact, atoms have relaxed 0.06 Å (root mean square) off the strained crystal's sites. The Si ends in a plane of 6 Si. The next plane has 6 Si, and the one over it 4 Ir. At the interface, 2 Si lie off the contact's own sites, and are counted with it. The bonds from the semiconductor to the contact, up to 1.2 times the sum of the covalent radii, are 6 Si–Si of 2.30 to 2.48 Å. The slab has 29 Å of the semiconductor under 15 Å of the contact. The contact's far face is held on the strained crystal's sites, and is bare. Hydrogen closes every bond of the semiconductor's far face. The learned potential PET-MAD searched over where each crystal ends and how the two lie, with single atoms of Ir and Si added or removed, and r²SCAN relaxed 8 of its lowest structures. The lowest of those was taken. Short anneals with that potential then found no lower arrangement of the same atoms. The search may have missed a lower structure, and kept only abrupt ones, so any mixing or further reaction of the two crystals is left out. The structure wasn't compared with a measured one.", "definitions": "The segregation energy is that of the cell with Al on the lowest site found at the interface, less that with it on the lowest found in one side's interior, both in place of Si. It is negative where the dopant prefers the interface, which reaches from about 4.6 Å under the boundary to 3.8 Å over it. The boundary is the height at which Si, below, meets IrSi. The energies in sites count from that lowest site at the interface. Every cell is neutral and has one dopant, so in an interior too the dopants form a sheet. Its carriers can pass to the other side, 1 to 2 nm away, so that reference isn't a bulk crystal's at a set Fermi level. The shift is the doped cell's barrier for electrons less the clean cell's, from the electrostatic potential at the deep atoms of each side, so that it includes any band bending in the first 1 to 2 nm. The barrier for holes changes by as much the other way. A barrier lies between the Fermi level and a band edge of bulk Si, and is negative where the Fermi level is in that band. Al was also tried in place of Ir or as an interstitial, with DFT only where the potential put that near the lowest. Sites that replace different atoms are compared at the chemical potentials that the crystals Si and IrSi set.", "warnings": ["In r²SCAN the fit leaves IrSi under a mean tension of 7.5 GPa, which can move a misfitting dopant's energy there by tenths of an eV from a relaxed film's.", "Some of these results are doubtful; see the notes after them."], "dopant_density_in_1e14_per_cm2": 1.3, "segregation_energy_eV": {"from the interior of Si": {"r2SCAN": -1.48, "HSE06": -1.6}, "from the interior of IrSi": {"r2SCAN": -0.4, "HSE06": -0.43}}, "electron_barrier_shift_eV": {"r2SCAN": -0.09, "HSE06": -0.19}, "lowest_site_at_the_interface": {"relaxed_in": "r2SCAN", "place": "the fourth atomic layer of IrSi", "sort": "in place of Si", "height_over_the_boundary_A": 3.0, "neighbours": "6 Ir at 2.61 to 2.71 Å and 1 Si at 2.76 Å", "replaces_atom": 138}, "partition_energy_eV": {"inside IrSi less inside Si": {"r2SCAN": -1.08, "HSE06": -1.17}}, "barriers_eV": {"r2SCAN": {"clean": {"for electrons": 0.61, "for holes": 0.17}, "doped": {"for electrons": 0.52, "for holes": 0.26}}, "HSE06": {"clean": {"for electrons": 0.87, "for holes": 0.28}, "doped": {"for electrons": 0.68, "for holes": 0.47}}}, "at_a_lower_density_in_r2SCAN": {"dopant_density_in_1e14_per_cm2": 0.65, "segregation_energy_eV": {"from the interior of Si": -1.48, "from the interior of IrSi": -0.39}, "electron_barrier_shift_eV": 0.01, "neighbours_at_the_interface": "6 Ir at 2.63 to 2.69 Å"}, "over_all_sorts_of_site_in_r2SCAN": {"lowest_sort": {"at the interface": "in place of Ir", "inside Si": "in place of Si", "inside IrSi": "in place of Ir"}, "segregation_energy_eV": {"from the interior of Si": -1.59, "from the interior of IrSi": 0.29}, "electron_barrier_shift_eV": -0.19}, "sites": [{"relaxed_in": "r2SCAN", "place": "the interior of Si", "sort": "in place of Si", "height_over_the_boundary_A": -14.5, "neighbours": "4 Si at 2.42 to 2.43 Å", "replaces_atom": 52, "counts_as_the_interface": false, "energy_eV": {"r2SCAN": 1.48, "HSE06": 1.6}, "raises_the_upper_ends_levels_against_the_lowers_by_eV": {"r2SCAN": -0.23}}, {"relaxed_in": "r2SCAN", "place": "the sixth atomic layer of Si", "sort": "in place of Si", "height_over_the_boundary_A": -8.2, "neighbours": "4 Si at 2.42 to 2.43 Å", "replaces_atom": 56, "counts_as_the_interface": false, "energy_eV": {"r2SCAN": 1.45}, "raises_the_upper_ends_levels_against_the_lowers_by_eV": {"r2SCAN": -0.18}}, {"relaxed_in": "r2SCAN", "place": "the third atomic layer of Si", "sort": "in place of Si", "height_over_the_boundary_A": -4.2, "neighbours": "4 Si at 2.42 to 2.46 Å", "replaces_atom": 119, "counts_as_the_interface": true, "energy_eV": {"r2SCAN": 1.32, "HSE06": 1.42}, "electron_barrier_shift_eV": {"r2SCAN": 0.16, "HSE06": 0.25}}, {"relaxed_in": "r2SCAN", "place": "the first atomic layer of Si", "sort": "in place of Si", "height_over_the_boundary_A": -1.0, "neighbours": "4 Si at 2.45 to 2.55 Å", "replaces_atom": 106, "counts_as_the_interface": true, "energy_eV": {"r2SCAN": 0.88}, "electron_barrier_shift_eV": {"r2SCAN": 0.16}}, {"relaxed_in": "r2SCAN", "place": "the first atomic layer of IrSi", "sort": "in place of Si", "height_over_the_boundary_A": 0.9, "neighbours": "2 Si at 2.38 to 2.65 Å and 4 Ir at 2.51 to 2.57 Å", "replaces_atom": 127, "counts_as_the_interface": true, "energy_eV": {"r2SCAN": 0.67}, "electron_barrier_shift_eV": {"r2SCAN": 0.1}}, {"relaxed_in": "r2SCAN", "place": "the first atomic layer of IrSi", "sort": "in place of Si", "height_over_the_boundary_A": 1.2, "neighbours": "4 Ir at 2.48 to 2.55 Å and 1 Si at 2.54 Å", "replaces_atom": 107, "counts_as_the_interface": true, "energy_eV": {"r2SCAN": 0.21}, "electron_barrier_shift_eV": {"r2SCAN": 0.11}}, {"relaxed_in": "r2SCAN", "place": "the third atomic layer of IrSi", "sort": "in place of Ir", "height_over_the_boundary_A": 2.7, "neighbours": "6 Si at 2.61 to 2.84 Å and 5 Ir at 2.68 to 2.94 Å", "replaces_atom": 152, "counts_as_the_interface": true, "energy_eV": {"r2SCAN": -0.11, "HSE06": -0.34}, "electron_barrier_shift_eV": {"r2SCAN": -0.19, "HSE06": -0.31}}, {"relaxed_in": "r2SCAN", "place": "the fourth atomic layer of IrSi", "sort": "in place of Si", "height_over_the_boundary_A": 3.0, "neighbours": "6 Ir at 2.61 to 2.71 Å and 1 Si at 2.76 Å", "replaces_atom": 138, "counts_as_the_interface": true, "energy_eV": {"r2SCAN": 0.0, "HSE06": 0.0}, "electron_barrier_shift_eV": {"r2SCAN": -0.09, "HSE06": -0.19}}, {"relaxed_in": "r2SCAN", "place": "the fourth atomic layer of IrSi", "sort": "in place of Si", "height_over_the_boundary_A": 3.6, "neighbours": "6 Ir at 2.39 to 2.68 Å and 1 Si at 2.65 Å", "replaces_atom": 154, "counts_as_the_interface": true, "energy_eV": {"r2SCAN": 0.44}, "electron_barrier_shift_eV": {"r2SCAN": 0.0}}, {"relaxed_in": "r2SCAN", "place": "the interior of IrSi", "sort": "in place of Ir", "height_over_the_boundary_A": 7.8, "neighbours": "6 Si at 2.55 to 2.89 Å and 4 Ir at 2.64 to 2.90 Å", "replaces_atom": 201, "counts_as_the_interface": false, "energy_eV": {"r2SCAN": -0.4}}, {"relaxed_in": "r2SCAN", "place": "the interior of IrSi", "sort": "in place of Ir", "height_over_the_boundary_A": 8.8, "neighbours": "5 Si at 2.55 to 2.76 Å and 4 Ir at 2.66 to 2.90 Å", "replaces_atom": 204, "counts_as_the_interface": false, "energy_eV": {"r2SCAN": -0.32}}, {"relaxed_in": "r2SCAN", "place": "the interior of IrSi", "sort": "in place of Si", "height_over_the_boundary_A": 9.2, "neighbours": "6 Ir at 2.55 to 2.70 Å", "replaces_atom": 194, "counts_as_the_interface": false, "energy_eV": {"r2SCAN": 0.4, "HSE06": 0.43}}, {"relaxed_in": "r2SCAN", "place": "the interior of IrSi", "sort": "in place of Si", "height_over_the_boundary_A": 10.2, "neighbours": "6 Ir at 2.49 to 2.67 Å", "replaces_atom": 205, "counts_as_the_interface": false, "energy_eV": {"r2SCAN": 0.45}}], "change_in_an_electrons_potential_energy": {"about": "In r²SCAN, with the dopant on that lowest site: the median over the other atoms in slices of 4 Å, against the deep atoms of Si.", "height_over_the_boundary_A": [-30, -27, -22, -17, -14, -10, -6, -2, 2, 6, 10, 14, 16], "eV": [0.0, 0.0, 0.0, 0.0, 0.0, 0.0, 0.0, -0.01, 0.01, 0.1, 0.09, 0.09, 0.09]}, "structures": {"about": "Cartesian positions in Å, both relaxed in r²SCAN. The doped one has the lowest site at the interface, and began from PET-MAD's relaxed structure. Atoms count from 1.", "cell": [[0.0, 6.6678, 0.0], [-11.5489, 0.0, 0.0], [0.0, 0.0, 61.0272]], "boundary_z": 38.2, "held_atoms": [1, 2, 8, 9, 15, 16, 22, 23, 29, 30, 36, 37, 43, 44, 45, 46, 47, 48, 172, 173, 174, 176, 184, 185, 186, 188, 196, 197, 198, 200, 208, 209, 210, 212], "clean": ["Si -1.924 3.335 7.995", "Si 0.001 4.446 8.755", "Si 0.000 4.447 11.109", "Si -9.624 5.558 11.896", "Si -9.624 5.558 14.252", "Si -7.699 0.001 15.038", "Si -7.700 0.001 17.395", "Si -3.849 0.001 7.995", "Si -1.924 1.112 8.755", "Si -1.925 1.113 11.109", "Si 0.000 2.224 11.896", "Si 0.000 2.224 14.252", "Si -9.624 3.335 15.038", "Si -9.624 3.335 17.395", "Si -9.623 3.335 7.995", "Si -7.699 4.446 8.755", "Si -7.699 4.447 11.109", "Si -5.774 5.558 11.896", "Si -5.774 5.558 14.252", "Si -3.850 0.001 15.038", "Si -3.850 0.001 17.395", "Si 0.001 0.001 7.995", "Si -9.623 1.112 8.755", "Si -9.624 1.113 11.109", "Si -7.699 2.224 11.896", "Si -7.699 2.224 14.252", "Si -5.775 3.335 15.038", "Si -5.775 3.335 17.395", "Si -5.774 3.335 7.995", "Si -3.849 4.446 8.755", "Si -3.849 4.447 11.109", "Si -1.925 5.558 11.896", "Si -1.925 5.558 14.252", "Si 0.000 0.001 15.038", "Si 0.000 0.001 17.395", "Si -7.699 0.001 7.995", "Si -5.774 1.112 8.755", "Si -5.774 1.113 11.109", "Si -3.849 2.224 11.896", "Si -3.850 2.224 14.252", "Si -1.925 3.335 15.038", "Si -1.925 3.335 17.395", "H -1.924 3.335 6.500", "H -3.849 0.001 6.500", "H -9.623 3.335 6.500", "H 0.001 0.001 6.500", "H -5.774 3.335 6.500", "H -7.699 0.001 6.500", "Si -5.775 1.112 18.181", "Si -5.775 1.112 20.538", "Si -3.850 2.224 21.323", "Si -3.851 2.224 23.681", "Si -1.925 3.335 24.466", "Si -1.925 3.335 26.823", "Si -11.549 4.443 27.615", "Si -11.549 4.441 29.976", "Si -9.627 5.569 30.750", "Si -7.700 4.446 18.181", "Si -7.700 4.446 20.538", "Si -5.775 5.557 21.324", "Si -5.776 5.556 23.681", "Si -3.851 0.001 24.464", "Si -3.851 0.002 26.820", "Si -1.928 1.113 27.609", "Si -1.930 1.113 29.966", "Si -0.004 2.212 30.761", "Si -1.925 1.112 18.181", "Si -1.926 1.112 20.538", "Si -0.001 2.223 21.324", "Si -0.001 2.223 23.681", "Si -9.626 3.335 24.465", "Si -9.626 3.336 26.821", "Si -7.703 4.447 27.609", "Si -7.705 4.448 29.965", "Si -5.777 5.543 30.760", "Si -3.850 4.446 18.180", "Si -3.850 4.446 20.537", "Si -1.925 5.557 21.323", "Si -1.926 5.557 23.680", "Si -0.002 6.667 24.469", "Si -0.002 6.667 26.827", "Si -9.626 1.114 27.605", "Si -9.627 1.117 29.960", "Si -7.698 2.224 30.744", "Si -9.625 1.112 18.180", "Si -9.625 1.112 20.537", "Si -7.700 2.223 21.323", "Si -7.701 2.224 23.680", "Si -5.776 3.333 24.468", "Si -5.777 3.332 26.827", "Si -3.852 4.447 27.603", "Si -3.852 4.448 29.958", "Si -1.927 5.557 30.745", "Si 0.000 4.446 18.181", "Si -0.001 4.446 20.538", "Si -9.625 5.558 21.323", "Si -9.625 5.558 23.681", "Si -7.700 0.001 24.466", "Si -7.700 0.002 26.824", "Si -5.775 1.108 27.615", "Si -5.774 1.105 29.975", "Si -3.853 2.233 30.750", "Si -9.629 5.579 33.107", "Si -7.685 0.007 33.892", "Si -7.662 6.654 36.250", "Si -5.736 1.033 37.173", "Si -5.412 0.447 39.555", "Si -0.007 2.202 33.123", "Si -9.629 3.351 33.838", "Si -9.608 3.365 36.173", "Si -7.720 4.453 37.061", "Si -7.918 4.777 39.385", "Si -5.779 5.531 33.122", "Si -3.859 0.016 33.844", "Si -3.844 0.030 36.182", "Si -1.957 1.116 37.068", "Si -2.164 1.447 39.392", "Si -7.698 2.222 33.098", "Si -5.789 3.303 33.950", "Si -5.797 3.283 36.339", "Si -3.853 4.473 36.898", "Si -4.037 4.718 39.190", "Si -1.929 5.555 33.099", "Si -0.020 6.640 33.941", "Si -0.030 6.625 36.326", "Si -9.622 1.132 36.865", "Si -9.767 1.362 39.150", "Si -3.856 2.242 33.107", "Si -1.917 3.341 33.898", "Si -1.899 3.321 36.259", "Si -11.508 4.373 37.139", "Si -11.206 3.798 39.502", "Ir -4.383 2.498 40.199", "Ir -1.655 0.769 43.072", "Ir -0.276 4.916 43.628", "Ir -3.317 6.498 40.685", "Si -4.026 1.502 42.420", "Si -0.818 5.834 41.278", "Si -2.625 5.762 44.570", "Si -2.230 1.685 45.384", "Ir -1.936 3.892 40.165", "Ir -10.415 2.385 43.218", "Ir -9.064 6.464 43.769", "Ir -0.138 1.642 40.605", "Si -1.167 3.133 42.313", "Si -9.514 0.835 41.706", "Si -11.348 0.666 44.611", "Si -10.945 3.343 45.379", "Ir -7.697 0.562 40.205", "Ir -4.613 5.745 43.263", "Ir -3.050 3.303 43.771", "Ir -5.942 4.979 40.670", "Si -7.007 6.430 42.429", "Si -3.733 4.217 41.720", "Si -5.603 4.017 44.558", "Si -5.153 6.675 45.429", "Ir -10.133 5.809 40.136", "Ir -7.547 3.992 43.086", "Ir -6.042 1.550 43.646", "Ir -9.079 3.134 40.632", "Si -9.853 4.748 42.307", "Si -6.581 2.449 41.340", "Si -8.441 2.323 44.581", "Si -8.056 4.924 45.387", "Ir -4.674 2.448 46.192", "Ir -1.724 0.760 49.293", "Ir -0.276 4.917 49.861", "Ir -3.158 -0.002 46.776", "Si -4.121 1.554 48.418", "Si -0.817 5.858 47.663", "Si -2.650 5.677 50.635", "Ir -4.642 2.445 52.315", "Ir -3.198 6.612 52.874", "Si -4.115 1.532 54.527", "Si -2.265 1.662 51.477", "Si -0.824 5.834 53.711", "Ir -1.668 4.176 46.210", "Ir -10.411 2.384 49.284", "Ir -8.948 6.551 49.834", "Ir -0.297 1.612 46.795", "Si -1.217 3.221 48.422", "Si -9.484 0.787 47.607", "Si -11.316 0.664 50.653", "Ir -1.754 4.112 52.315", "Ir -0.311 1.611 52.874", "Si -1.227 3.199 54.527", "Si -10.915 3.310 51.473", "Si -9.485 0.833 53.711", "Ir -7.531 0.753 46.193", "Ir -4.597 5.741 49.256", "Ir -3.159 3.249 49.819", "Ir -6.123 4.929 46.769", "Si -7.000 6.509 48.422", "Si -3.684 4.165 47.565", "Si -5.534 4.003 50.614", "Ir -7.529 0.778 52.315", "Ir -6.085 4.945 52.874", "Si -7.002 6.533 54.527", "Si -5.141 6.642 51.458", "Si -3.711 4.167 53.711", "Ir -10.461 5.722 46.224", "Ir -7.515 4.043 49.276", "Ir -6.069 1.550 49.823", "Ir -9.005 3.225 46.788", "Si -9.887 4.837 48.430", "Si -6.607 2.473 47.599", "Si -8.439 2.322 50.634", "Ir -10.416 5.779 52.315", "Ir -8.973 3.278 52.874", "Si -9.889 4.866 54.527", "Si -8.025 4.971 51.467", "Si -6.598 2.500 53.711"], "doped": ["Si -1.924 3.335 7.967", "Si 0.001 4.446 8.727", "Si 0.006 4.437 11.080", "Si -9.618 5.547 11.866", "Si -9.614 5.540 14.222", "Si -7.689 -0.018 15.006", "Si -7.685 -0.025 17.363", "Si -3.849 0.001 7.967", "Si -1.924 1.112 8.727", "Si -1.919 1.103 11.080", "Si 0.006 2.213 11.866", "Si 0.010 2.206 14.222", "Si -9.614 3.316 15.007", "Si -9.610 3.309 17.363", "Si -9.623 3.335 7.967", "Si -7.699 4.446 8.727", "Si -7.694 4.437 11.080", "Si -5.769 5.547 11.866", "Si -5.765 5.540 14.222", "Si -3.839 -0.018 15.006", "Si -3.835 -0.025 17.362", "Si 0.001 0.001 7.967", "Si -9.623 1.112 8.727", "Si -9.619 1.103 11.080", "Si -7.693 2.213 11.866", "Si -7.689 2.206 14.222", "Si -5.764 3.316 15.007", "Si -5.760 3.309 17.363", "Si -5.774 3.335 7.967", "Si -3.849 4.446 8.727", "Si -3.844 4.437 11.080", "Si -1.919 5.547 11.866", "Si -1.915 5.540 14.221", "Si 0.010 -0.018 15.007", "Si 0.014 -0.025 17.363", "Si -7.698 0.001 7.967", "Si -5.774 1.112 8.727", "Si -5.769 1.103 11.080", "Si -3.844 2.213 11.866", "Si -3.840 2.206 14.222", "Si -1.914 3.316 15.007", "Si -1.911 3.309 17.363", "H -1.924 3.335 6.472", "H -3.849 0.001 6.472", "H -9.623 3.335 6.472", "H 0.001 0.001 6.472", "H -5.774 3.335 6.472", "H -7.699 0.001 6.472", "Si -5.760 1.085 18.148", "Si -5.755 1.078 20.504", "Si -3.830 2.189 21.288", "Si -3.826 2.182 23.645", "Si -1.900 3.291 24.429", "Si -1.896 3.285 26.785", "Si -11.518 4.390 27.571", "Si -11.511 4.380 29.928", "Si -9.594 5.507 30.708", "Si -7.685 4.419 18.148", "Si -7.680 4.412 20.504", "Si -5.755 5.522 21.290", "Si -5.751 5.515 23.647", "Si -3.826 -0.041 24.429", "Si -3.821 -0.047 26.785", "Si -1.897 1.063 27.574", "Si -1.893 1.057 29.931", "Si 0.033 2.155 30.727", "Si -1.910 1.085 18.147", "Si -1.906 1.078 20.504", "Si 0.019 2.188 21.289", "Si 0.023 2.181 23.645", "Si -9.600 3.292 24.426", "Si -9.595 3.285 26.781", "Si -7.672 4.396 27.570", "Si -7.670 4.390 29.926", "Si -5.742 5.487 30.716", "Si -3.835 4.419 18.147", "Si -3.831 4.412 20.504", "Si -1.906 5.522 21.289", "Si -1.902 5.516 23.645", "Si 0.023 6.625 24.432", "Si 0.027 6.617 26.790", "Si -9.596 1.063 27.567", "Si -9.593 1.058 29.922", "Si -7.667 2.166 30.707", "Si -9.609 1.085 18.147", "Si -9.605 1.078 20.503", "Si -7.679 2.188 21.288", "Si -7.675 2.181 23.644", "Si -5.751 3.291 24.432", "Si -5.747 3.284 26.790", "Si -3.820 4.397 27.566", "Si -3.814 4.393 29.920", "Si -1.881 5.497 30.702", "Si 0.015 4.419 18.148", "Si 0.019 4.412 20.505", "Si -9.605 5.523 21.289", "Si -9.601 5.516 23.645", "Si -7.675 -0.042 24.431", "Si -7.671 -0.048 26.788", "Si -5.745 1.060 27.578", "Si -5.740 1.052 29.938", "Si -3.817 2.177 30.713", "Si -9.594 5.509 33.064", "Si -7.654 -0.064 33.841", "Si -7.636 6.572 36.194", "Si -5.682 0.944 37.007", "Si -5.319 0.289 39.283", "Si 0.034 2.142 33.090", "Si -9.592 3.288 33.821", "Si -9.577 3.303 36.163", "Si -7.686 4.385 37.052", "Si -7.878 4.685 39.400", "Si -5.738 5.471 33.074", "Si -3.799 -0.058 33.777", "Si -3.765 -0.061 36.104", "Si -1.900 1.045 37.025", "Si -2.026 1.277 39.373", "Si -7.668 2.158 33.061", "Si -5.756 3.243 33.895", "Si -5.767 3.224 36.277", "Si -3.817 4.387 36.853", "Si -4.054 4.611 39.146", "Si -1.869 5.486 33.053", "Si 0.031 6.583 33.913", "Si 0.034 6.561 36.302", "Si -9.563 1.073 36.876", "Si -9.664 1.364 39.174", "Si -3.814 2.180 33.070", "Si -1.876 3.276 33.867", "Si -1.847 3.255 36.231", "Si -11.471 4.321 37.133", "Si -11.277 3.915 39.539", "Ir -4.699 2.429 40.193", "Ir -1.819 0.709 43.056", "Ir -0.391 4.814 43.627", "Ir -3.358 6.474 40.595", "Si -4.056 1.478 42.315", "Al -0.837 5.820 41.208", "Si -2.642 5.695 44.598", "Si -2.272 1.659 45.327", "Ir -2.036 3.667 40.080", "Ir -10.419 2.361 43.240", "Ir -8.965 6.531 43.753", "Ir -0.059 1.632 40.604", "Si -1.205 3.049 42.295", "Si -9.481 0.841 41.691", "Si -11.404 0.632 44.537", "Si -10.964 3.295 45.392", "Ir -7.474 0.779 40.246", "Ir -4.588 5.814 43.217", "Ir -3.177 3.275 43.731", "Ir -5.924 5.034 40.634", "Si -6.944 6.560 42.462", "Si -3.734 4.212 41.659", "Si -5.554 4.103 44.609", "Si -5.143 6.752 45.414", "Ir -9.951 5.804 40.112", "Ir -7.478 4.149 43.148", "Ir -5.960 1.706 43.702", "Ir -9.094 3.131 40.687", "Si -9.896 4.794 42.395", "Si -6.701 2.684 41.459", "Si -8.438 2.408 44.561", "Si -8.043 5.009 45.445", "Ir -4.586 2.521 46.231", "Ir -1.731 0.745 49.298", "Ir -0.299 4.888 49.846", "Ir -3.159 -0.017 46.794", "Si -4.100 1.580 48.435", "Si -0.844 5.819 47.642", "Si -2.653 5.685 50.655", "Ir -4.642 2.445 52.315", "Ir -3.198 6.612 52.874", "Si -4.115 1.532 54.527", "Si -2.258 1.657 51.483", "Si -0.824 5.834 53.711", "Ir -1.744 4.105 46.214", "Ir -10.432 2.361 49.257", "Ir -8.984 6.533 49.813", "Ir -0.380 1.552 46.765", "Si -1.213 3.176 48.409", "Si -9.512 0.784 47.560", "Si -11.321 0.652 50.650", "Ir -1.754 4.112 52.315", "Ir -0.311 1.612 52.874", "Si -1.227 3.199 54.527", "Si -10.910 3.300 51.462", "Si -9.485 0.833 53.711", "Ir -7.531 0.829 46.205", "Ir -4.601 5.772 49.287", "Ir -3.129 3.279 49.855", "Ir -6.063 5.017 46.792", "Si -7.023 6.568 48.432", "Si -3.681 4.206 47.644", "Si -5.525 4.017 50.628", "Ir -7.529 0.778 52.315", "Ir -6.085 4.945 52.874", "Si -7.002 6.533 54.527", "Si -5.152 6.661 51.474", "Si -3.711 4.167 53.711", "Ir -10.506 5.715 46.184", "Ir -7.483 4.074 49.273", "Ir -6.046 1.583 49.826", "Ir -9.000 3.276 46.774", "Si -9.908 4.835 48.411", "Si -6.567 2.519 47.596", "Si -8.437 2.331 50.604", "Ir -10.416 5.779 52.315", "Ir -8.972 3.278 52.874", "Si -9.889 4.866 54.527", "Si -8.032 4.977 51.461", "Si -6.598 2.500 53.711"]}, "notes_on_the_results": {"warnings": ["At the interface r²SCAN puts Al 0.11 eV lower in place of Ir, so the main values aren't those of its lowest site.", "On some of the other sites r²SCAN's Fermi level reaches a band edge, which limits their shifts.", "Inside IrSi, r²SCAN puts Al 0.80 eV lower in place of Ir, so the main value from there isn't counted from its lowest site.", "In r²SCAN Al lies lower inside IrSi than on any site that was found at the interface."]}, "run_times": ["r²SCAN relaxation in our DFT code, 36 runs (212 to 213 atoms): 229 to 692 s each on 16 vCPUs (AMD EPYC, Intel Xeon).", "search of the dopant's sites with the learned potential PET-MAD (212 atoms): 733 s on 16 vCPUs (AMD EPYC).", "r²SCAN single point in our DFT code, 31 runs (2 to 212 atoms): 3 to 685 s each on 16 vCPUs (AMD EPYC, Intel Xeon).", "HSE06 single point in our DFT code, 6 runs (212 atoms): 287 to 385 s each on 32 vCPUs (AMD EPYC).", "HSE06 single point in our DFT code, 7 runs (2 to 212 atoms): 7 to 262 s each on 16 vCPUs (AMD EPYC).", "HSE06 single point in our DFT code (8 atoms): 60 s on 16 vCPUs (AMD EPYC).", "r²SCAN relaxation in our DFT code, 4 runs (424 atoms): 514 to 870 s each on 32 vCPUs (AMD EPYC).", "r²SCAN single point in our DFT code, 4 runs (424 atoms): 275 to 571 s each on 32 vCPUs (AMD EPYC).", "r²SCAN band edges of a bulk crystal in our DFT code, 2 runs (2 atoms): 5 s each on 16 vCPUs (AMD EPYC).", "HSE06 band edges of a bulk crystal in our DFT code (2 atoms): 7 s on 16 vCPUs (AMD EPYC)."]}